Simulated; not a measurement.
{"formula": "TlSmSe2", "space_group": "R-3m", "property": "orbital make-up of the electronic states", "method": {"name": "r²SCAN+rVV10, with Löwdin's projections of the states", "program": "our DFT code", "known_error": "In our tests on 61 crystals, our DFT code and VASP agreed within 0.05 eV on a centre and 1 point on a share nine times in ten, but another choice of orbitals often changes a share by 10 to 60% of itself, and typically moves a centre by 0.1 eV, or by 0.3 for an early metal's d and 0.7 for a metal's p."}, "notes": ["Our DFT code projects the states on free atoms' orbitals, made orthogonal by Löwdin's method, and our own script averages over energy, so counts and shares are approximate.", "A shell's centre is the mean energy of the middle 80% of its filled states, over all its element's atoms, and its marks are the means around their 10% and 90% points. Its count includes its share of the bonds, so a formally empty shell has one too.", "Energies are from the valence-band top, and states are counted down to −17 eV. A shell may have gaps between its marks, so its centre is a mean and needn't be a level. Weight in a distant band can pull a mark far out, and the centre too.", "The shares of the highest filled and the lowest empty state are means over any states that are degenerate with them. Those within 0.3 eV can differ, since a flatter band nearby can outweigh that state.", "The rest of the states lies in shells that aren't named, such as most elements' outer s, or in no orbital, as between the atoms. Most metals' empty p shells aren't projected on, so their neighbours' counts and shares take in part of that weight.", "The d shell of Sm is wide enough to take in part of the neighbours' states, so its weight in the filled states can be too high.", "These states are calculated without spin–orbit coupling, which would split Se 4p and Tl 6p.", "The remaining notes are on the crystal's structure and ground state.", "Sm is calculated as trivalent, with its 4f electrons held in the core, so their moment and levels are left out. Its PAW file is pslibrary's, regenerated with an added f projector that was set by agreement with VASP.", "Sm's empty 4f level may really lie below the conduction band, and narrow the gap.", "The gap in r²SCAN+rVV10 is typically 20 to 30% too narrow, by our tests.", "The ground state's values with spin–orbit coupling are our DFT code's without it, plus the changes that VASP finds in r²SCAN, since our DFT code can't add it with our PAW files that hold 4f electrons in the core."], "structure": {"cell": {"a": 4.217, "c": 23.036}, "sites": [["Tl", "3a", 0, 0, 0], ["Sm", "3b", 0, 0, 0.5], ["Se", "6c", 0, 0, 0.2369]], "relaxed_in": "r²SCAN+rVV10", "starting_structure": "a calculated one from the Materials Project"}, "values": {"filled_shells": {"Tl 6s": {"electrons_per_atom": 1.9, "centre_eV": -4.89, "lower_mark_eV": -6.2, "upper_mark_eV": -1.5}, "Tl 6p": {"electrons_per_atom": 0.9, "centre_eV": null, "lower_mark_eV": null, "upper_mark_eV": -2.1}, "Sm 5d": {"electrons_per_atom": 1.8, "centre_eV": null, "lower_mark_eV": null, "upper_mark_eV": -1.7}, "Se 4p": {"electrons_per_atom": 4.6, "centre_eV": -2.58, "lower_mark_eV": -4.2, "upper_mark_eV": -1.5}}, "shares_within_0.3_eV_of_the_valence_band_top_percent": {"Se 4p": 74, "Tl 6s": 21, "Sm 5d": 2, "Tl 6p": 1, "the rest": 2}, "shares_within_0.3_eV_of_the_conduction_band_bottom_percent": {"Sm 5d": 79, "Se 4p": 11, "Tl 6p": 1, "the rest": 8}, "shares_of_the_highest_filled_state_percent": {"Se 4p": 76, "Tl 6s": 22, "the rest": 1}, "shares_of_the_lowest_empty_state_percent": {"Sm 5d": 79, "Se 4p": 11, "the rest": 10}}, "ground_state": {"method": "r²SCAN+rVV10", "program": "our DFT code", "energy_above_hull_meV_per_atom": 0, "magnetic_order_without_4f_moments": "none"}, "notes_on_the_results": {"notes": ["Part of Tl 6p lies far down, among the s bands, which pull its lower mark down to −12.8 eV, and can pull its centre too, which comes out at −4.78 eV, so neither is given as a value.", "Part of Sm 5d lies far down, among the s bands, which pull its lower mark down to −11.2 eV, and can pull its centre too, which comes out at −3.48 eV, so neither is given as a value."]}, "run_times": {"this_property": ["Our DFT code, r²SCAN+rVV10 single point with density of states (4 atoms, 7×7×7 k-mesh, 15×15×15 k-mesh for the density of states): 10 s on 16 vCPUs (AMD EPYC)."]}}